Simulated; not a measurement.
{"formula": "ZnC2H6", "space_group": "P2_1/c", "property": "refractive index and optical absorption", "method": {"name": "r²SCAN+rVV10 by independent particles, moved to HSE06's gap, without excitons, local fields, phonons or spin–orbit coupling", "program": "dft", "known_error": "In our tests on three crystals of molecules or rare-gas atoms the refractive index was 6 to 9% too high, partly because their relaxed cells are denser than the measured ones."}, "notes": ["The onsets rest on HSE06's gap, which is too narrow in such crystals, and leave out excitons, which lower a real edge and so take back much of that error, or reverse it. In our two tests, that gap lay 0.3 and 0.4 eV above the measured edge of absorption.", "Coordinates of k are in the reciprocal axes of the conventional cell.", "The remaining notes are on the crystal's structure and ground state.", "In a crystal of molecules, the gap in r²SCAN+rVV10 was typically 35 to 45% narrower than by G₀W₀ in our tests."], "values": {"refractive_index_at_long_wavelengths": 1.71, "electronic_permittivity": 2.92, "refractive_index_at_589_nm": 1.74, "refractive_index_at_589_nm_by_polarisation": {"at 22° from a": 1.68, "along b": 1.76, "at 11° from c": 1.77}, "birefringence_at_long_wavelengths": 0.087, "birefringence_at_589_nm": 0.098, "abbe_number": 33, "onset_of_direct_absorption_at_1_per_μm_eV": 5.67, "onset_above_band_gap_eV": 0.2, "onset_of_direct_absorption_at_10_per_μm_eV": 5.84, "direct_absorption_at_589_nm_per_μm": 0, "efficiency_of_an_ideal_solar_cell_0.5_μm_thick_by_direct_absorption_percent": 0.0}, "structure": {"cell": {"a": 3.822, "b": 6.676, "c": 7.662, "beta": 122.2}, "sites": [["Zn", "2a", 0, 0, 0], ["C", "4e", 0.1254, 0.1962, 0.2103], ["H", "4e", 0.1408, 0.713, 0.2736], ["H", "4e", 0.1916, 0.1576, 0.6696], ["H", "4e", 0.3898, 0.1496, 0.3598]], "relaxed_in": "r²SCAN+rVV10", "starting_structure": "a calculated one from the Materials Project"}, "ground_state": {"method": "r²SCAN+rVV10", "program": "dft", "energy_above_hull_meV_per_atom": 156, "magnetic_order": "none"}, "notes_on_the_results": {"notes": ["Every transition is moved up by 0.82 eV, which makes the least direct gap 5.67 eV, as in HSE06. The band gap in HSE06 is 5.48 eV, and without phonons nothing is absorbed between the two.", "The transition across r²SCAN+rVV10's least direct gap, at a point near k = (0.5, 0.21, −0.99), is weak: its Kane energy 2|p|²/m is 0.52 eV, as a mean over polarisations. The first transition at that point whose mean Kane energy is 1 eV or more lies 1.36 eV higher.", "Some polarisation reaches 1 per μm at 5.67 eV, and at 5.99 eV all of them do, a spread of 0.32 eV. The first polarisation lies along b and the last at 22° from a, 90° apart.", "Up to 13 eV, the mean ε₂, smoothed by 0.1 eV, has peaks of 3.3 at 6.3 eV, 3.5 at 7.1 eV, 3.7 at 9.3 eV and 3.5 at 11.1 eV."]}, "run_times": {"this_property": ["HSE06 single point with band energies (18 atoms, 45 k-points, bands at 11 k-points): 14 s on 16 vCPUs (Intel Xeon).", "r²SCAN+rVV10 single point with independent-particle optics (18 atoms, 108 k-points, 69 bands, k·p interpolation between the k-points): 31 s on 4 vCPUs (Intel Xeon).", "r²SCAN+rVV10 single point with independent-particle optics (18 atoms, 108 k-points, 1 k-point for the optics, 30 empty bands): 15 s on 4 vCPUs (Intel Xeon).", "Together these used 6.8 vCPU-minutes."]}}